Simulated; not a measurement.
{"formula": "LaAlGe2O7", "space_group": "P2_1/c", "property": "refractive index and optical absorption", "method": {"name": "r²SCAN by independent particles, moved to HSE06's gap, without excitons, local fields, phonons or spin–orbit coupling", "program": "dft", "known_error": "In our tests on 54 crystals with direct gaps over 1.2 eV, it missed the refractive index measured below the gap by 3% on average, while Abbe numbers were about a quarter too high, and absorption near the edge was often only half the measured."}, "notes": ["r²SCAN misplaces the f levels of La, so the transitions from or to them are unreliable.", "The remaining notes are on the crystal's structure and ground state.", "The gap in r²SCAN is typically 20 to 30% too narrow, by our tests."], "structure": {"cell": {"a": 7.322, "b": 6.57, "c": 12.871, "beta": 117.5}, "sites": [["La", "4e", 0.2381, 0.146, 0.4749], ["Al", "4e", 0.2153, 0.1056, 0.7308], ["Ge", "4e", 0.2062, 0.6557, 0.4482], ["Ge", "4e", 0.3019, 0.5927, 0.7174], ["O", "4e", 0.0029, 0.6661, 0.9112], ["O", "4e", 0.1647, 0.6784, 0.1874], ["O", "4e", 0.1991, 0.0513, 0.8623], ["O", "4e", 0.2273, 0.1123, 0.2759], ["O", "4e", 0.2442, 0.5069, 0.5717], ["O", "4e", 0.4053, 0.6812, 0.9749], ["O", "4e", 0.4312, 0.1239, 0.7019]], "relaxed_in": "r²SCAN", "starting_structure": "a calculated one from the Materials Project"}, "values": {"refractive_index_at_long_wavelengths": 1.8, "electronic_permittivity": 3.24, "refractive_index_at_589_nm": 1.82, "refractive_index_at_589_nm_by_polarisation": {"at 58° from c": 1.81, "at 31° from a": 1.81, "along b": 1.85}, "birefringence_at_long_wavelengths": 0.045, "birefringence_at_589_nm": 0.047, "abbe_number": 53, "onset_of_direct_absorption_at_1_per_μm_eV": 5.83, "onset_above_band_gap_eV": 0.49, "onset_of_direct_absorption_at_10_per_μm_eV": 6.63, "direct_absorption_at_589_nm_per_μm": 0, "efficiency_of_an_ideal_solar_cell_0.5_μm_thick_by_direct_absorption_percent": 0.0}, "ground_state": {"method": "r²SCAN", "program": "dft", "energy_above_hull_meV_per_atom": 2, "magnetic_order": "none"}, "notes_on_the_results": {"notes": ["Every transition is moved up by 1.17 eV, which makes the least direct gap 5.65 eV, as in HSE06. The band gap in HSE06 is 5.34 eV, and without phonons nothing is absorbed between the two.", "The transition across r²SCAN's least direct gap, at Γ, is weak: its Kane energy 2|p|²/m is 0.32 eV, as a mean over polarisations. The first transition at that point whose mean Kane energy is 1 eV or more lies 0.16 eV higher.", "Some polarisation reaches 1 per μm at 5.78 eV, and at 5.88 eV all of them do, a spread of 0.10 eV. The first polarisation lies at 45° from c and the last along b, 90° apart.", "Up to 13 eV, the mean ε₂, smoothed by 0.1 eV, has a peak of 3.9 at 11.1 eV.", "The onsets share the error of HSE06's gap. In our tests on crystals other than halides to which it gave 4 to 6 eV, HSE06 missed 14 measured band gaps by 0.4 eV on average, nearly always too narrow, and 28 edges of absorption by as much, either way."]}, "run_times": {"this_property": ["HSE06 single point with band energies (44 atoms, 12 k-points, bands at 6 k-points): 48 s on 16 vCPUs (AMD EPYC).", "r²SCAN single point with independent-particle optics (44 atoms, 36 k-points, 18-point k-mesh for the optics, 338 bands, k·p interpolation between the k-points): 58 s on 16 vCPUs (AMD EPYC).", "r²SCAN single point with independent-particle optics (44 atoms, 36 k-points, 1 k-point for the optics, 120 empty bands): 31 s on 16 vCPUs (AMD EPYC).", "Together these used 37 vCPU-minutes."]}}